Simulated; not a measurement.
{"formula": "MnGeO", "space_group": "Pmn2_1", "property": "magnetocrystalline anisotropy and orbital moments", "method": {"name": "r²SCAN with spin–orbit coupling, by second variation with a local stand-in for r²SCAN's exchange–correlation kernel in the spins' response", "program": "dft", "known_error": "On 20 ferromagnetic metals in our tests, given their measured structures and orders, it had the measured easy direction for 15 and the anisotropy constant within a factor of two for 10, but another order can reverse its sign."}, "notes": ["These values belong to the calculated collinear order, which may well not be the real one, and another order would have others.", "The finest k-mesh has 2,016 points, with 99 empty bands and a smearing of 0.1 eV.", "The remaining notes are on the crystal's structure and ground state.", "Without a U, r²SCAN can turn an insulating oxide or halide with moments into a metal.", "r²SCAN can give a metal moments that are too large, or that the real one lacks, and can choose the wrong order.", "r²SCAN's large moments on Mn made several metals' volumes over 5% too large in our tests."], "caution": "The crystal's structure or ground state is in some doubt; see the notes after the results.", "structure": {"cell": {"a": 3.049, "b": 5.773, "c": 4.716}, "sites": [["Mn", "2a", 0, 0.1835, 0], ["Ge", "2a", 0, 0.6395, 0.0966], ["O", "2a", 0, 0.8648, 0.7953]], "relaxed_in": "r²SCAN", "starting_structure": "a calculated one from the Alexandria database"}, "values": {"anisotropy_constant_MJ_per_m3": null}, "ground_state": {"method": "r²SCAN", "program": "dft", "energy_above_hull_meV_per_atom": 278, "magnetic_order": "ferromagnetic", "kind_of_order_is_decided_in_this_method": false}, "notes_on_the_results": {"notes": ["None of the figures below is given as a value, since it is an oxide or a halide that comes out as a metal, which is often false and then spoils the anisotropy.", "Spin–orbit coupling is added to the collinear state by second variation. In r²SCAN the spin moments within atomic spheres are Mn 3.66, Ge −0.05, O 0.06 μB. The net spin moment gives μ₀M = 1.11 T.", "The easiest direction comes out as a. Spins along b cost 0.203 meV per magnetic atom more, and along c, the hardest, 0.211. The barrier between the first two is K = 0.78 MJ/m³, to within about 0.17 from the k-points and their smearing.", "Orbital moments within atomic spheres, in second variation, with the spins along a and then along b, and positive where parallel to the atom's spin: Mn −0.003 and 0.001; Ge −0.002 and −0.001 μB.", "The remaining notes are on the crystal's structure and ground state.", "The crystal's relaxation began in space group Cmc2_1 with 6 atoms in the primitive cell, and didn't keep that symmetry.", "The magnetic order is undecided, since an order that lay near or below parallel spins in rougher runs has no final run on this structure."]}, "run_times": {"this_property": ["r²SCAN single point with force-theorem magnetic anisotropy, 2 runs (12 atoms, 252 k-points, spin-polarised): 3.8 min and 23 min (2,016-point k-mesh for the non-self-consistent bands) on 16 vCPUs (Intel Xeon).", "pymatgen, Ewald sums of magnetic dipoles: 2 s on 4 vCPUs (AMD EPYC).", "Together these used 7.2 vCPU-hours."]}}